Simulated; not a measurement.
{"formula": "Sm3IrO7", "space_group": "Pm", "property": "band gap and magnetic moments under pressure", "method": {"name": "r²SCAN, from cells of slightly less and more volume with the shape and atoms relaxed, at 0 K", "program": "our DFT code", "known_error": "In our tests of r²SCAN on nine mostly stiff crystals without moments, the gap's dE/d ln V was on average 1.0 eV from the measured one and its dE/dP 7 meV per GPa, though a soft crystal's error per GPa can be many times that, and those tests say nothing of a magnet's slopes; none of those tests used our PAW files with 4f in the core."}, "notes": ["The slopes leave out spin–orbit coupling, which can change them.", "The remaining notes are on the crystal's structure and ground state.", "The crystal's structure is within 0.1 Å of space group Amm2.", "Sm is calculated as trivalent, with its 4f electrons held in the core, so their moment and levels are left out. Its PAW file is pslibrary's, regenerated with an added f projector that was set by agreement with VASP.", "Sm's empty 4f level may really lie below the conduction band, and narrow the gap.", "The ground state's values with spin–orbit coupling are our DFT code's without it, plus the changes that VASP finds in r²SCAN, since our DFT code can't add it with our PAW files that hold 4f electrons in the core.", "The magnetic orders were compared without spin–orbit coupling, which is strong on Ir, and can change which is lowest.", "r²SCAN can choose the wrong magnetic order, or give one to a crystal that really has none."], "caution": "Some of these results are doubtful; see the notes after them.", "values": {"gap_slope_with_pressure_meV_per_GPa": null, "gap_slope_with_log_volume_eV": null, "least_direct_gap_slope_with_log_volume_eV": null, "log_moment_slope_with_log_volume": null, "hydrostatic_bulk_modulus_GPa": null}, "structure": {"cell": {"a": 6.514, "b": 7.409, "c": 6.598, "beta": 110.17}, "sites": [["Sm", "1a", 0, 0, 0], ["Sm", "1a", 0.4374, 0, 0.5607], ["Sm", "1b", 0.0452, 0.5, 0.1458], ["Sm", "1b", 0.5935, 0.5, 0.6074], ["Sm", "2c", 0.5547, 0.2471, 0.1165], ["Ir", "2c", 0.0136, 0.2517, 0.5728], ["O", "1a", 0.1055, 0, 0.6699], ["O", "1a", 0.3648, 0, 0.1954], ["O", "1a", 0.6261, 0, 0.9198], ["O", "1b", 0.4145, 0.5, 0.239], ["O", "1b", 0.6681, 0.5, 0.9675], ["O", "1b", 0.9176, 0.5, 0.4743], ["O", "2c", 0.0591, 0.291, 0.8787], ["O", "2c", 0.3123, 0.2933, 0.6073], ["O", "2c", 0.7005, 0.2108, 0.5148], ["O", "2c", 0.9462, 0.2124, 0.2545]], "relaxed_in": "r²SCAN", "starting_structure": "a calculated one from the Materials Project"}, "ground_state": {"method": "r²SCAN", "program": "our DFT code", "energy_above_hull_meV_per_atom": 2, "band_gap_eV": 0.34, "band_gap_with_spin_orbit_eV": 0.42, "magnetic_order_without_4f_moments": "antiferromagnetic"}, "notes_on_the_results": {"notes": ["Under pressure the cell has a strain that costs next to nothing, so no slope is given.", "Its elastic constants didn't settle whether the structure is mechanically stable, and these results are for it with its symmetry kept.", "The remaining notes are on the crystal's structure and ground state.", "The crystal's relaxation began in space group Cmcm with 22 atoms in the primitive cell, and didn't keep that symmetry.", "The pattern of the opposed spins is in doubt, since the order that was lowest in rougher runs seems to lack a change of structure by which the ground state gained.", "The ground state's band edges weren't searched for again with spin–orbit coupling, so its gap with that may be too wide.", "Without a U, the gap in r²SCAN of a compound with moments on an open d shell can be several times too narrow.", "By the formula's charges, its Ir has four 5d electrons, and in an octahedron spin–orbit coupling usually leaves such an ion with no moment (J = 0). So the real crystal may well have no moments on Ir, and no order of them. In our tests K₂OsBr₆ and Ba₂YIrO₆ kept their moments even with the coupling, though both are really non-magnetic (Warzanowski et al., doi:10.1103/PhysRevB.108.125120, 2023; and Hammerath et al., arXiv:1707.06027, 2017)."]}, "run_times": {"this_property": ["Our DFT code, r²SCAN relaxation in a fixed cell, 5 runs (44 atoms, 75 k-points, spin-polarised): from 5.0 min (3 steps) to 12 min (7 steps) on 16 vCPUs (AMD EPYC), summing to 44 min."]}}